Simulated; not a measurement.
{"step": "CH2CNHCH* → CH2CNHC* + H*", "face": "Ni(111)", "about": "Part of a network of reactions for the thermal atomic layer deposition of Ni on itself. The slab was cut from the crystal at rev-vdW-DF2's lattice (a = 3.497 Å), and is 6.1 Å thick, with its lowest 50% of atoms held. It's a magnet in rev-vdW-DF2, with up to 0.7 μB on an atom, and the learned potentials that proposed its structures take no spin. In rev-vdW-DF2's tests of this slab with Cl, CO and an adatom, a finer k-mesh than the energies' moved an energy of adsorption by up to 0.01 eV (0.8%), a wider cell (where the site was the same) by 0.007 eV (0.4%), and more held layers by 0.01 eV (0.6%), where the percentages are of those energies' mean size. r²SCAN+rVV10 makes the clean slab a stronger magnet than rev-vdW-DF2 does (0.81 μB an atom against 0.65), and can stand apart on it: counted from CH₄ and H₂, it puts a C atom 0.48 eV higher, against at most 0.13 on the pure metals without spin.", "method": "Plane-wave PAW DFT in our DFT code. rev-vdW-DF2 made the structures and vibrations, from starts that learned potentials proposed, and r²SCAN+rVV10, optB88-vdW and RPBE are single points on those structures. optB88-vdW is close kin to rev-vdW-DF2, so their agreement shows little, and RPBE has no dispersion, so it binds large fragments too weakly. A star marks what is adsorbed. Each fragment is alone in its cell on a clean face, where a film that grows is crowded and rough. Energies are electronic, with no zero-point energy unless they say so. The slab is Ni64, with its lowest 32 atoms held, in a cell of 0.85 nm² by 22.5 Å, with a dipole correction. Its k-mesh is 2×2 shifted for structures and 3×3 shifted for energies, which are extrapolated from a Gaussian smearing of 0.2 eV. Each energy had a search for lower electronic states. rev-vdW-DF2's also tested for a magnet, and the other methods have spin only where it found one. Wavenumbers are with the slab held still, so by the reduced mass the stretch of a bond to one of its atoms is too low, by up to about half where that atom is much the lighter. Reactants and products are each at their lowest found, and apart, from runs that aren't among those timed here. Atoms count as bonded within 1.22 times the sum of their covalent radii plus 0.1 Å, and hollows of different stacking aren't told apart.", "search": "The learned potential PET-MAD began 18 scans and 40 guesses with the bonds half made, and refined the lowest, which it also tried at 24 other places. Another learned potential climbed from 32 copies of the lowest tops. DFT tried 2 of the lowest paths, and a lower one may exist. Moves between sites and conformers are taken to be faster than the step. One calculator jumped between all these structures, which is the likely cause of any warning on its trajectory's energy.", "known_errors": ["Against 15 barriers of small molecules on Ru, Rh, Ir and NiAl, derived from measurements (three are those of functionals that match molecular beams, one of them RPBE), the mean absolute error was 0.41 eV (46% of the mean size) in rev-vdW-DF2, 0.50 (55%) in r²SCAN+rVV10, 0.35 (39%) in optB88-vdW and 0.16 (18%) in RPBE. On average rev-vdW-DF2 put the 7 from the gas 0.56 eV (77%) too low, the 5 splittings on the surface 0.29 eV (31%) too low and the 3 recombinations 0.28 eV (22%) too high. In rev-vdW-DF2, 29 differences between them of over 0.2 eV (0.87 on average) were 58% off, and 86% had the right sign. So rev-vdW-DF2 missed our pass mark (0.2 eV and 25%, with differences under 50% off and 85% right in sign). RPBE met it. Trends between faces are barely tested. No measured case had a halogen, a precursor or a large ligand, or was on Mo or a silicide.", "A random 162 steps were searched again on PET-MAD alone, about three times as hard and from another seed. In rev-vdW-DF2 its top was over 0.1 eV lower (about 14% of a typical barrier) in 24, and that much higher in 11. Only 10 of the lower ones were converged saddles that lead to the products, and those were at most 0.5 eV lower.", "As a test of the program alone, VASP made r²SCAN+rVV10 single points on the same structures for 1099 steps of smaller fragments without spin. Its barriers differed from our DFT code's by a mean 0.004 eV (0.6% of their mean size), and by at most 0.03."], "outcome": "The top is a saddle that was converged on DFT's forces, with a negative curvature along its mode. DFT relaxations from its two sides gave the structures before and after it. Those could stop at 0.05 eV/Å, so either may be a shelf and no true minimum.", "top_above_the_reactants_eV": {"rev-vdW-DF2": 0.77, "r²SCAN+rVV10": 0.82, "optB88-vdW": 0.82, "RPBE": 0.85, "range": "0.08 eV, 10% of their mean size (0.05 eV without RPBE)"}, "reaction_energy_eV": {"rev-vdW-DF2": 0.08, "r²SCAN+rVV10": 0.15, "optB88-vdW": 0.12, "RPBE": 0.16, "range": "0.08 eV, 63% of their mean size (0.07 eV without RPBE)", "signs": "agree"}, "rates": {"about": "By transition-state theory, at kT/h over the highest in free energy of the top and the two sides, with no tunnelling, diffusion or count of equivalent paths. Where two fragments meet, a constant is per site, and is to be multiplied by both coverages. The adsorbate's atoms vibrate harmonically on a rigid slab, with imaginary modes and those under 50 cm⁻¹ raised to that, which understates the entropy of what is loosely bound.", "°C": [200, 300, 400], "forward": {"rev-vdW-DF2_zero_point_change_to_the_top_eV": -0.14, "rev-vdW-DF2_prefactor_over_the_top_at_300_°C_per_s": "7.6e+12", "log10_rate_constant_per_s": {"rev-vdW-DF2": [6.1, 7.4, 8.3], "r²SCAN+rVV10": [5.6, 7.0, 7.9], "optB88-vdW": [5.6, 6.9, 7.9], "RPBE": [5.2, 6.6, 7.6], "range": [0.9, 0.8, 0.7], "range_without_RPBE": [0.5, 0.5, 0.4]}}, "backward": {"rev-vdW-DF2_zero_point_change_to_the_top_eV": -0.04, "rev-vdW-DF2_prefactor_over_the_top_at_300_°C_per_s": "1.5e+13", "log10_rate_constant_per_s": {"rev-vdW-DF2": [6.2, 7.5, 8.4], "r²SCAN+rVV10": [6.4, 7.6, 8.5], "optB88-vdW": [6.1, 7.4, 8.3], "RPBE": [6.1, 7.4, 8.3], "range": [0.3, 0.2, 0.2], "range_without_RPBE": [0.3, 0.2, 0.2]}}}, "in_rev-vdW-DF2": {"apart": {"CH2CNHCH*": "C to 3 Ni (×2); N to 1 Ni; C to 1 Ni", "CH2CNHC*": "C to 3 Ni (×2); N to 1 Ni; C to 1 Ni", "H*": "H to 3 Ni"}, "along_the_path": {"before": {"eV_against_the_top_on_the_structures_mesh": -0.78, "parting_C1–H2_Å": 1.11, "bonded": "C to 3 Ni (×2); N to 1 Ni; C to 1 Ni"}, "top": {"eV_against_the_top_on_the_structures_mesh": 0.0, "parting_C1–H2_Å": 1.74, "bonded": "C to 3 Ni (×2); H to 1 Ni; N to 1 Ni; C to 1 Ni"}, "after": {"eV_against_the_top_on_the_structures_mesh": -0.59, "parting_C1–H2_Å": 2.78, "bonded": "C to 3 Ni (×2); H to 2 Ni; N to 1 Ni; C to 1 Ni"}}, "at_the_top": {"bonds_to_the_slab_Å": {"C1–Ni(s)": [1.81, 1.82, 1.92], "H2–Ni(s)": [1.5], "N3–Ni(s)": [2.17], "C5–Ni(s)": [1.89, 2.22, 2.3], "C6–Ni(s)": [2.06]}, "own_bonds_Å": {"C1–N3": 1.39, "N3–H4": 1.03, "N3–C5": 1.42, "C5–C6": 1.42, "C6–H7": 1.09, "C6–H8": 1.1}, "bader_charge_e": -0.66, "bader_charges_e": {"C1": 0.04, "H2": -0.06, "N3": -1.08, "H4": 0.4, "C5": 0.11, "C6": -0.13, "H7": 0.05, "H8": 0.02}, "work_function_eV": {"clean": 5.33, "with_it": 4.45}, "d_band_centre_of_the_bonded_atoms_when_clean_eV": -1.46, "moment_of_the_cell_μB": {"clean": 41.45, "with_it": 39.26}, "largest_move_of_a_slab_atom_Å": 0.24, "wavenumbers_cm-1": "722i 154 173 238 300 304 359 398 450 553 601 635 659 843 892 1052 1154 1224 1348 1416 1829 2962 3062 3314", "structure_Å": "C1 0.00 0.00 1.16; H2 -0.24 -1.64 1.71; N3 -0.75 0.80 2.02; H4 -1.33 0.38 2.76; C5 -0.97 2.14 1.61; C6 -2.07 2.84 2.17; H7 -1.97 3.91 2.37; H8 -2.75 2.31 2.85; Ni(s) -0.04 -1.57 0.23; Ni(s) -1.36 0.60 -0.06; Ni(s) 1.26 0.62 0.01; Ni(s) -2.54 2.77 0.17; Ni(s) 0.00 2.78 0.11"}}, "run_times": ["a search for a fragment's poses with the learned potential PET-MAD (72 atoms): 510 s on 16 vCPUs (Intel Xeon).", "a search for a step's saddles with the learned potential PET-MAD (72 atoms): 840 s on 16 vCPUs (Intel Xeon).", "rev-vdW-DF2 search for a saddle and its ends in our DFT code, with the learned potential PET-MAD choosing the steps (72 atoms): 1,078 s on 16 vCPUs (Intel Xeon).", "rev-vdW-DF2 relaxation of a slab in our DFT code (64 atoms): 78 s on 16 vCPUs (AMD EPYC).", "rev-vdW-DF2 single point on a slab in our DFT code, with a search for lower electronic states, 3 runs (64 to 72 atoms): 141 to 168 s each on 16 vCPUs (AMD EPYC, Intel Xeon).", "r²SCAN+rVV10 single point on a slab in our DFT code, with a search for lower electronic states, 2 runs (64 to 72 atoms): 550 to 632 s each on 16 vCPUs (AMD EPYC, Intel Xeon).", "optB88-vdW single point on a slab in our DFT code, with a search for lower electronic states, 2 runs (64 to 72 atoms): 156 to 158 s each on 16 vCPUs (AMD EPYC).", "RPBE single point on a slab in our DFT code, with a search for lower electronic states, 2 runs (64 to 72 atoms): 166 to 316 s each on 16 vCPUs (Intel Xeon).", "searches for saddles and their ends with a learned potential, and not DFT (72 atoms): 14 s on one shared H100.", "rev-vdW-DF2 force constants of an adsorbate by finite differences in our DFT code, 2 runs (72 atoms): 381 to 985 s each on 16 vCPUs (AMD EPYC, Intel Xeon)."]}